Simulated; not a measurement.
{"formula": "NaCo(CO3)(PO4)", "space_group": "P2_1", "property": "relaxed structure and formation energy", "method": {"name": "r²SCAN+U (U = 2.3 eV on Co)", "program": "dft", "known_error": "On oxides and halides with a U in our tests, it missed measured formation enthalpies by 0.03 eV per atom and volumes by 1% on average. Its competing phases and elements may have used any of our builds. Put on one zero, their energies agreed within 0.13 meV per atom in nine of ten, but about one magnetic run in fifty ended in another state."}, "notes": ["The hull is built from a list of measured and predicted phases of these elements, in the same method. Most of those were relaxed by a learned potential and then loosely by DFT, which in a few left the potential's cell as it was.", "The energies of the metals with a U, and of O₂, F₂ and Cl₂, each have a shift that is fitted to measured formation enthalpies.", "A label such as O1 counts that element's sites, in the structure's order.", "The formation energy is relative to bcc Na, Co's fitted energy, graphite, black P (measured enthalpies usually start from red P or else from white P, which lies higher) and O₂'s fitted energy.", "Its gap is called direct or indirect in the zone of the magnetic cell, which is twice as large as the crystal's primitive cell and folds its bands.", "In our tests on oxides, the gap in r²SCAN with a U missed measured ones by 0.5 eV on average, and was about as often too wide as too narrow.", "r²SCAN+U can choose the wrong magnetic order, or give one to a crystal that really has none."], "caution": "Some of these results are doubtful; see the notes after them.", "structure": {"cell": {"a": 4.973, "b": 6.018, "c": 9.151, "beta": 89.21}, "sites": [["Na", "2a", 0.212, 0, 0.2691], ["Co", "2a", 0.227, 0.8202, 0.8432], ["C", "2a", 0.3311, 0.8219, 0.5943], ["P", "2a", 0.2927, 0.3147, 0.9347], ["O", "2a", 0.0882, 0.8152, 0.6511], ["O", "2a", 0.1279, 0.3082, 0.0756], ["O", "2a", 0.2247, 0.5114, 0.8323], ["O", "2a", 0.2275, 0.122, 0.8294], ["O", "2a", 0.3899, 0.8326, 0.4651], ["O", "2a", 0.4052, 0.8229, 0.0304], ["O", "2a", 0.5047, 0.8166, 0.7023]], "relaxed_in": "r²SCAN+U (U = 2.3 eV on Co)", "before_relaxation": {"source": "a calculated one from the Materials Project", "space_group": "P2_1", "cell": {"a": 5.178, "b": 6.353, "c": 8.987, "beta": 92.46}, "sites": [["Na", "2a", 0.2423, 0, 0.2486], ["Co", "2a", 0.2138, 0.8088, 0.8421], ["C", "2a", 0.2866, 0.7811, 0.5754], ["P", "2a", 0.2807, 0.2978, 0.93], ["O", "2a", 0.0575, 0.7892, 0.6298], ["O", "2a", 0.1308, 0.285, 0.0739], ["O", "2a", 0.207, 0.4889, 0.8316], ["O", "2a", 0.2206, 0.1011, 0.8305], ["O", "2a", 0.3275, 0.7746, 0.4401], ["O", "2a", 0.423, 0.8043, 0.0302], ["O", "2a", 0.4711, 0.7819, 0.6794]]}}, "values": {"formation_energy_eV_per_atom": -1.738, "energy_above_hull_meV_per_atom": 89, "band_gap_eV": 1.44, "gap_is_direct": false, "least_direct_gap_eV": 1.48, "density_g_per_cm3": 2.87, "volume_Å3_per_atom": 12.45, "magnetic_order": "antiferromagnetic", "kind_of_order_is_decided_in_this_method": true, "net_moment_μB_per_formula_unit": 0.0, "dimensions_of_bonding": 3, "is_polar": true, "nearest_neighbours_Å": {"C–O": 1.22, "P–O": 1.52, "Co–O": 1.82, "Na–O": 2.25}, "neighbours": {"Na": "6 O at 2.25 to 2.60 Å [1 more O at 2.94 Å]", "Co": "6 O at 1.82 to 1.94 Å [CoO₆ octahedron, angles 69 to 105°]", "C": "3 O (1 at 1.22, 1 at 1.31 and 1 at 1.32 Å)", "P": "4 O (1 at 1.52, 1 at 1.54 and 2 at 1.55 Å)", "O1 and O7": "1 C at 1.31 to 1.32 Å, 1 Co at 1.88 to 1.90 Å (C–O–Co 91 to 92°) and 1 Na at 2.39 to 2.52 Å", "O2, O3 and O6": "1 P at 1.52 to 1.55 Å, 1 Co at 1.86 to 1.94 Å (P–O–Co 130 to 145°) and 1 Na at 2.37 to 2.60 Å", "O4": "1 P at 1.55 Å and 1 Co at 1.82 Å (P–O–Co 135°)", "O5": "1 C at 1.22 Å and 1 Na at 2.25 Å"}, "shortest_distances_of_other_pairs_Å": {"Na–Co": 3.1}, "lowest_mixture_of_other_formulas": [{"formula": "CoCO3", "space_group": "R-3c", "share_of_atoms": 0.455, "formation_energy_eV_per_atom": -1.523, "structure_is_from": "the Materials Project"}, {"formula": "NaPO3", "space_group": "P-1", "share_of_atoms": 0.455, "formation_energy_eV_per_atom": -2.496, "structure_is_from": "the Materials Project"}, {"formula": "O2", "share_of_atoms": 0.091}], "energy_above_that_mixture_meV_per_atom": 89}, "notes_on_the_results": {"notes": ["DFT reaches this structure both by itself and after a learned potential has taken the relaxation's first steps. No distortion of lower symmetry was looked for, except any that an order of spins or orbitals brings, so the crystal may be unstable against one.", "The crystal's relaxation moved far from the starting structure.", "Through its 6 O, Na shares a face with 1 Co, and corners with 2 Co, 3 C and 3 P. Through its 6 O, Co shares a face with 1 Na, an edge with 1 C, and corners with 2 Na and 4 P. Through its 3 O, C shares an edge with 1 Co, and corners with 3 Na. Through its 4 O, P shares corners with 3 Na and 4 Co.", "No other structure of this formula was found to lie lower.", "Occupations of the d shells' natural orbitals, out of 1 for each spin, with U = 2.3 eV on Co: Co, majority 1.00 × 3, 0.65, 0.51 and minority 1.00 × 2, 0.39, 0.32, 0.18.", "The electrons with a U may settle in several states, and this is the lowest that a search found in this cell."]}, "run_times": {"relaxation_and_ground_state": ["The learned potential PET-OMat, first guess at the structure, which DFT may not use (22 atoms): 10 s on 4 vCPUs (AMD EPYC).", "r²SCAN+U single point, 17 runs (22 atoms): from 17 s (36 k-points, light settings) to 2.2 min (36 k-points, spin-polarised) on 4 vCPUs (Intel Xeon), summing to 14 min.", "r²SCAN+U single point, 48 runs (spin-polarised): from 9 s (22 atoms, 96 k-points, light settings) to 4.0 min (44 atoms, 64 k-points) on 16 vCPUs, summing to 29 min.", "r²SCAN+U search for the lowest filling of the orbitals, 5 runs (22 atoms, 12 k-points, spin-polarised, light settings): 2.9 to 10 min each on 4 vCPUs (Intel Xeon), summing to 37 min.", "r²SCAN+U search for the lowest filling of the orbitals, 2 runs (44 atoms, 6 k-points, spin-polarised, light settings): 48 to 51 s each on 16 vCPUs (Intel Xeon).", "r²SCAN+U relaxation, 6 runs (22 atoms, spin-polarised): from 31 s (36 k-points, 6 steps) to 87 s (120 k-points, 9 steps) on 16 vCPUs, summing to 5.5 min.", "r²SCAN+U single point with band energies, 2 runs (44 atoms, 64 k-points, spin-polarised): 3.0 min (bands at 59 k-points) and 3.2 min (bands at 103 k-points) on 16 vCPUs (Intel Xeon).", "Together these used 15 vCPU-hours."]}}